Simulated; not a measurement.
{"defect": "a dangling bond on N, backed by two Si", "passivant": "Se in place of the N", "place": "3.7 Å into the amorphous Si₄O₅N₂ from interface 2, Si(001) under Si₄O₅N₂", "stack": "Si₄O₅N₂ on Si(001)", "series": ["one dangling bond's passivants (at H146, a dangling bond on N, backed by two Si) in a stack of Si₄O₅N₂ on Si(001), by the passivant", "Se in place of the N on the dangling bonds in a stack of Si₄O₅N₂ on Si(001)"], "model": "The clean cell has 236 atoms and is 11.5 × 11.5 Å in the plane. It repeats 18 Å of Si and 11 Å of amorphous Si₄O₅N₂, with no vacuum. In the plane the Si has r²SCAN's lattice constant (a = 5.444 Å). The film is one small, fully bonded network of about 2.4 g/cm³, which stands in for the glass. The channel's atoms with one, two and three bonds to O or N number 4, 4 and 1 at interface 1, and 4, 5 and 3 at interface 2. The cell is one of 48 networks that were annealed by switching bonds under a model of springs, with six H atoms on chosen sorts of site. The learned potential PET-MAD relaxed the lowest, and r²SCAN chose among eight for a low energy, a clean gap, a small field in the channel and a usual density. The cell was aged until 47 anneals and pushes with PET-MAD proposed nothing that r²SCAN put 0.01 eV lower. r²SCAN then relaxed its atoms and its period. A real interface has many local structures, and this is only one.", "method": "Plane-wave PAW DFT in our DFT code, with waves that fade out about a cutoff of 510 eV and end at 561, the one k-point (¼, ¼, ¼) and 0.01 eV of Gaussian smearing. The meta-GGA r²SCAN and the screened hybrid HSE06 each relaxed all the atoms, at a fixed lattice. The learned potential PET-MAD, which knows no charge, relaxed 11 starts of the bare defect and 13 with the passivant, and proposed their forms. Rough neutral single points, and then the relaxed states' orbitals, suggested which charges could be stable with the Fermi level between about -1.6 and 2.7 eV on HSE06's scale below. No charge past ±4 was tried, nor past ±2 in a cell that differs from the clean one only by an O atom or an added H. r²SCAN relaxed the likeliest forms, and any that were built by rule, with the charge 0 or −1 when bare and +1 or 0 with the passivant. HSE06 relaxed the lowest of them, and further starts. Each charge's lowest state was then solved again with a free spin and a search for lower electronic states. A charge counts only if it stays at the defect, and its periodic images are removed by this study's own solution of Komsa and Pasquarello's model for layered dielectrics. The single points are only of the charges that HSE06 holds. So small a cell can't show a shallow level. A layer's band edges are calculated apart, in the same functional on a k-mesh, and lined up by the potential at its inner atoms. They are the bulk material's, and lack a thin layer's confinement, though a monolayer's are those of the lone sheet. A crystal's have r²SCAN's shift from spin–orbit coupling, which nothing else has, and a glass's lie in the tails of its bands. No energy has vibrations or temperature.", "known_errors": "Against 10 measured activation energies of H₂'s reaction with dangling bonds and of the H's loss, with zero-point terms, HSE06 was 0.35 eV off on average (16% of their size). That missed our marks, but beat predicting no change between like cases. The others' mean misses were: HISS 0.36 eV (17%), r²SCAN 0.39 eV (18%). At the Si and Ge of a channel, its barriers counted from H₂ in the gas were on average 0.33 eV too low (21%), and its energies to free an H atom 0.48 eV too high (18%). Some of the measured barriers count from H₂ dissolved in the oxide, which could move that first error by 0.1 eV (6%) either way. Those are all in Si, SiGe, SiC or SiO₂, and no other material's, passivant's or step's energy was checked. r²SCAN's anharmonic X–H stretches were on average 2.6% from 12 measured ones, some of them on free surfaces. That failed our check, as it did no better between like cases than predicting no change. Against 10 measured levels of dangling bonds at Si and SiC under SiO₂, HSE06 was 0.58 eV off on average (28% of the gap). That failed our check, as it did no better between like cases than predicting no change. On Si its +1/0 levels were on average 0.31 eV too low (28%), and its 0/−1 levels 0.13 eV too high (12%). On SiC those of a C adatom over a second-layer C, which may not be the measured centre, were 2.01 eV too high (62%). Against 46 measured levels of main-group defects in bulk crystals, placed in the middle of such stacks' channels, HSE06 gave a value for 43, and was 0.13 eV off on average (7% of the gap). That missed our marks, but beat predicting no change between like cases. Against 24 measured levels of transition metals placed likewise, HSE06 was 0.18 eV off on average (13% of the gap). That passed our check. Against 9 measured levels in insulators, which are less surely assigned, HSE06 gave a value for 7, and was 0.54 eV off on average (8% of the insulator's calculated gap), mostly too low. That missed our marks, but beat predicting no change between like cases. Against 36 measured valence offsets at insulators, HSE06 was 0.73 eV off on average (36% of their size), mostly too low. That missed our marks, but beat predicting no change between like cases. HSE06's isotropic hyperfine couplings were a median of 22% from 9 measured ones. That missed our marks, but beat predicting no change between like cases. A 4×4 k-mesh moved r²SCAN's formation energies of seven defects by up to 0.03 eV (about 1%) in a stack on Si that is 12 Å wide, and a Si vacancy's by 0.18 eV (about 5%) in one of 11 Å. The search for forms had one round unless the method says two, and it can miss a lower one, above all in a glass. After one round, a harder search put some charge over 0.1 eV lower in r²SCAN in 18 of 70 random defects, by 0.55 eV on average (19% of those formation energies) and up to 1.3. After two, a third round did so in 8 of 50 others, by 0.47 eV on average (23% of those formation energies) and up to 1.0. A state with fewer than two unpaired electrons had our DFT code's light search for lower electronic states, and its standard one lowered none of 180 such states. In 139 defects, VASP's r²SCAN levels on the same structures differed by 0.02 eV on average (0.8% of the first layer's HSE06 gap). In 73 cases drawn at random, a wider search from another seed found a passivated form over 0.1 eV lower in r²SCAN for 21, by up to 3.44 eV (74% of its binding energy). In 69 cases, VASP's r²SCAN binding energy on the same structures differed by 0.03 eV on average (0.5%).", "notes": ["Bare: The defect may have further levels in its own layer's wider gap, since a charge whose orbital lies in the bands of Si can't be kept on it here.", "Bare: At a level outside the gap of Si, one of the two charges would in time give its carrier to those bands. It stays at the defect here, since this thin cell's gap is wider or its own atoms hold it.", "With the passivant: Other charges were tried only in r²SCAN, which gave none that HSE06 took up. This cell can't show a shallow level.", "With the passivant: The defect may have further levels in its own layer's wider gap, since a charge whose orbital lies in the bands of Si can't be kept on it here."], "conventions": "Edges, levels and orbitals count from each functional's own valence edge of Si, where that layer comes nearest to the bare defect. A built-in field makes that edge vary with depth, which moves any energy that changes the charge. A binding energy is what it takes to remove the passivant, and a reaction energy is negative where passivation gives energy off. A solid element has its r²SCAN structure, a dense k-mesh, and no spin unless it's Cr, Mn, Fe, Co or Ni. An energy at an edge or at mid-gap has the Fermi level there in Si, and each defect in its lowest held charge. Atoms keep their numbers in the clean stack, added ones follow those, and z runs across the layers. Each near atom is at its periodic image nearest the defect, so a bond may cross the cell's edge. An IAO charge is an atom's charge in our DFT code's intrinsic atomic orbitals.", "band_edges_eV": {"HSE06": {"Si": {"valence": 0.0, "conduction": 1.13}, "amorphous Si₄O₅N₂": {"valence": -2.33, "conduction": 3.67}}, "HISS": {"Si": {"valence": 0.0, "conduction": 1.41}, "amorphous Si₄O₅N₂": {"valence": -2.66, "conduction": 4.2}}, "TASK": {"Si": {"valence": 0.0, "conduction": 1.0}, "amorphous Si₄O₅N₂": {"valence": -2.24, "conduction": 4.38}}, "r²SCAN": {"Si": {"valence": 0.0, "conduction": 0.76}, "amorphous Si₄O₅N₂": {"valence": -1.93, "conduction": 3.11}}, "G₀W₀ from HSE06, in the bulk crystal, on HSE06's scale, with no like correction to the defect's levels": {"known_error": "G₀W₀'s edges aren't shown to be better than the hybrids'. It has no vertex terms or vibrations, its gap of Si is 1.41 eV, or 26% over the 1.12 measured at room temperature, and a start from r²SCAN made seven crystals' gaps 6 to 15% narrower.", "Si": {"valence": -0.55, "conduction": 0.86}}}, "reaction_energy_at_mid-gap_eV": {"exchanging atoms with trigonal Se and N₂ molecules": {"HSE06": -0.73, "HISS": -0.83, "r²SCAN": -0.49}}, "effect on the gap of Si": {"bare, it has the charge −1 across the gap, as a fixed charge or an ionised acceptor; with the passivant, it is neutral across the gap": ["HSE06", "r²SCAN"], "bare, it has a deep level in the gap; with the passivant, it is neutral across the gap": ["HISS"]}, "lowest_held_charges_as_the_Fermi_level_rises_through_that_gap": {"bare": {"HSE06": ["−1"], "HISS": ["0", "−1"], "TASK": ["−1"], "r²SCAN": ["−1"]}, "passivated": {"HSE06": ["0"], "HISS": ["0"], "r²SCAN": ["0"]}}, "charge_transition_levels_eV": {"bare": {"0/−1": {"HSE06": -0.05, "HISS": 0.26, "TASK": -0.59}}, "passivated": "No deep level was found."}, "agreement_of_the_functionals": {"all_give_the_reaction_with_the_elements_one_sign": true, "all_give_one_effect_on_the_gap": false}, "bare_at_mid-gap_in_HSE06": [{"charge": "−1", "net_spin_moment_mu_B": 0, "atoms": [{"atom": "N145", "bonds_angstrom": {"Si151": 1.63, "Si153": 1.634}, "bond_angles_degrees": [115.7], "iao_charge": -1.2, "iao_charge_in_the_clean_stack": -1.07}], "largest_move_of_a_host_atom_angstrom": {"within 5 Å": 0.13, "beyond": 0.05}, "localised_orbitals": [{"eV": -0.84, "spin": "both", "filling": 1.0, "share_on_the_near_atoms": 0.45, "largest_shares": {"N145": 0.29}}, {"eV": -0.41, "spin": "both", "filling": 1.0, "share_on_the_near_atoms": 0.9, "largest_shares": {"N145": 0.64}}], "included_correction_for_periodic_images_eV": 0.15}], "passivated_in_HSE06": [{"charge": "0", "net_spin_moment_mu_B": 0, "atoms": [{"atom": "Se237", "bonds_angstrom": {"Si153": 2.223, "Si151": 2.249}, "bond_angles_degrees": [90.3], "iao_charge": -0.34}], "new_bonds_angstrom": {"Si151–Se237": 2.25, "Si153–Se237": 2.22}, "largest_move_of_a_host_atom_angstrom": {"within 5 Å": 0.16, "beyond": 0.2}, "localised_orbitals": [{"eV": -1.63, "spin": "both", "filling": 1.0, "share_on_the_near_atoms": 0.54, "largest_shares": {"Se237": 0.41}}], "included_correction_for_periodic_images_eV": 0.0, "near_atoms_angstrom": {"Se237": [0.0, 0.0, 0.0], "Si153": [-1.5, 0.7, 1.49], "Si151": [1.34, 1.73, 0.52], "O235": [2.67, 1.24, -0.27], "O227": [1.64, -0.21, -2.56], "N130": [-2.11, -0.74, 2.18], "O217": [-2.56, 1.65, 0.69], "O221": [-0.82, 1.59, 2.67], "N123": [1.74, 1.74, 2.17], "O196": [1.04, 2.32, -2.19], "N124": [0.71, 3.35, 0.17], "O190": [-1.48, 3.01, -1.35], "O189": [0.92, -2.7, -2.29], "Si161": [0.11, 3.4, -1.44], "Si154": [2.2, -1.71, -2.48], "Si156": [-1.09, -1.67, 3.26], "Si179": [1.97, 1.29, -3.02]}}], "charges_tried_and_not_held_with_the_passivant": {"r²SCAN": {"+1": "a hole lay in the stack's own filled states, wholly or in part"}}, "run_times": ["r²SCAN relaxation in our DFT code, 4 runs (235 to 236 atoms): 56 to 401 s each on 16 vCPUs (AMD EPYC).", "search of the defect's forms with the learned potential PET-MAD, 2 runs (235 atoms): 128 to 136 s each on 16 vCPUs (AMD EPYC, Intel Xeon).", "r²SCAN single point with a search for lower states in our DFT code, 2 runs (235 to 236 atoms): 86 to 93 s each on 16 vCPUs (AMD EPYC).", "r²SCAN rough single points on the proposed forms in our DFT code, 3 runs (235 atoms): 26 to 57 s each on 16 vCPUs (AMD EPYC).", "HSE06 relaxation in our DFT code, 2 runs (235 to 236 atoms): 190 to 245 s each on 16 vCPUs (AMD EPYC).", "HSE06 single point with a search for lower states in our DFT code, 3 runs (235 to 236 atoms): 29 to 43 s each on one H200.", "HSE06 relaxation in our DFT code, 2 runs (235 atoms): 23 to 35 s each on one H200.", "HISS single point with a search for lower states in our DFT code, 3 runs (235 to 236 atoms): 46 to 60 s each on one H200.", "TASK single point with a search for lower states in our DFT code, 3 runs (235 to 236 atoms): 90 to 492 s each on 16 vCPUs (AMD EPYC).", "r²SCAN relaxation in our DFT code, 4 runs (235 atoms): 12 to 28 s each on one H100.", "r²SCAN single point with a search for lower states in our DFT code (235 atoms): 17 s on one H100.", "HSE06 relaxation in our DFT code (235 atoms): 20 s on one H100.", "HSE06 single point with a search for lower states in our DFT code (235 atoms): 37 s on one H100.", "HISS single point with a search for lower states in our DFT code (235 atoms): 58 s on one H100."]}